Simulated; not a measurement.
{"formula": "PtCu2Zn4", "space_group": "I4/mmm", "property": "Bader charges", "method": {"name": "r²SCAN, with Bader's analysis of the density", "program": "our DFT code", "known_error": "In our tests on over 100 crystals, our DFT code's and VASP's mean charges of an element differed by 0.01 e in the median, and by about 0.3 e at most, in perchlorates, where our DFT code's match a calculation with all the electrons."}, "notes": ["A Bader charge is not an oxidation state: in a salt it's usually smaller, and in an alloy it also counts how the atoms share the space.", "Our own script averages the atoms' charges, and gives any maximum of the density on a bond between two like atoms of a non-metal or metalloid to those atoms.", "Electrons between the atoms, as in an electride, count as an atom's unless the density has a maximum there.", "The values leave out spin–orbit coupling."], "structure": {"cell": {"a": 5.38, "c": 7.023}, "sites": [["Pt", "2a", 0, 0, 0], ["Cu", "4c", 0, 0.5, 0], ["Zn", "8f", 0.25, 0.25, 0.25]], "relaxed_in": "r²SCAN", "starting_structure": "a calculated one from the Alexandria database"}, "values": {"mean_charges_e": {"Pt": -1.08, "Cu": -0.07, "Zn": 0.3}, "mean_basin_volumes_Å3": {"Pt": 19.4, "Cu": 13.9, "Zn": 13.6}}, "ground_state": {"method": "r²SCAN", "program": "our DFT code", "energy_above_hull_meV_per_atom": 67, "magnetic_order": "none"}, "run_times": {"this_property": ["Our DFT code, r²SCAN single point with Bader charges (7 atoms, 10×10×10 k-mesh): 23 s on 4 vCPUs (AMD EPYC)."]}}